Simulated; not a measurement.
{"formula": "WSe2", "space_group": "P6_3/mmc", "property": "the optical frequencies, with the atoms that move in each", "method": {"name": "lattice dynamics at Γ, starting from the crystal as relaxed in r²SCAN", "program": "our DFT code", "run_in": "r²SCAN", "as_run": ["Our DFT code calculated the vibrations at Γ by perturbation theory in r²SCAN, for the relaxed crystal."], "in_general": "The harmonic frequencies at the zone centre of the primitive cell are calculated in the ground state's own method and magnetic order, for a metal or an insulator. They leave out the longitudinal shift, anharmonicity and the rest of the zone, so they can't show that a crystal is stable. Against 15 or more crystals' measurements, r²SCAN's and HSE06's highest frequency was typically 2 or 3% off, more if soft. Our DFT code gives the force constants, or VASP the forces on displaced atoms, from which our own scripts take them. The scripts impose the crystal's symmetry and the acoustic sum rule, and find the modes."}, "notes": ["Our DFT code calculated the vibrations at Γ by perturbation theory in r²SCAN, for the relaxed crystal."], "caution": "Some of these results are doubtful; see the notes after them.", "values": {"lowest_optical_vibration_at_Γ_in_cm⁻¹": 15, "highest_vibration_at_Γ_without_the_longitudinal_shift_in_cm⁻¹": 308}, "structure": {"cell": {"a": 3.315, "c": 13.718}, "sites": [["W", "2c", "1/3", "2/3", 0.25], ["Se", "4f", "1/3", "2/3", 0.6289]], "relaxed_in": "r²SCAN", "starting_structure": "a measured one from the Crystallography Open Database"}, "notes_on_the_results": {"notes": ["Optical vibrations at Γ in cm⁻¹, each with the element that has the largest share of its kinetic energy: 15 (×2, 54% W), 23 (54% W), 174 (×2, 100% Se), 174 (×2, 100% Se), 246 (×2, 54% Se), 246 (×2, 54% Se), 250 (100% Se), 251 (100% Se), 307 (54% Se), 308 (54% Se). In a polar crystal these are the transverse frequencies.", "The lowest frequency is too near zero to tell whether the crystal would distort, since for such a vibration a real one under 20 cm⁻¹ can't be told from an imaginary one.", "Each element's frequency in cm⁻¹, if one of its atoms moved in every primitive cell, all in step, with the other atoms held, as a root mean square over sites and directions: W 182 and Se 200. That leaves out the forces between an atom and its own copies, the nearest 3.3 Å away, so an atom that moved alone could be far faster. The root mean square of all the frequencies at Γ, with the three acoustic ones as zero, is 194 cm⁻¹."], "on_the_method": {"caveats": ["The lowest frequency is too near zero to tell whether the crystal would distort, since for such a vibration a real one under 20 cm⁻¹ can't be told from an imaginary one."]}}, "run_times": {"this_calculation": ["Our DFT code, r²SCAN DFPT Γ-point phonons with their ground state (6 atoms, 128 k-points): 27 s on 4 vCPUs (AMD EPYC)."]}}